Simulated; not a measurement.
{"subject": "Diffusion of Y in place of Hf, with one Hf vacancy, at charge -5, along the (100) twin boundary of HfO2 (monoclinic)", "series": ["Vacancies, alone or with a guest, diffusing along the (100) twin boundary of HfO2 (monoclinic), in which the moving element or its charge changes", "Diffusion of Y in place of Hf, with one Hf vacancy, at charge -5, along grain boundaries of HfO2 (monoclinic), in which the boundary changes"], "method": "Plane-wave PAW r²SCAN, at a cutoff of 540 eV, with no spin–orbit coupling, zero-point energy, tunnelling or entropy. The periodic cell has 288 sites and one defect, 10.6 Å from its images. Its size is fixed, as are the atoms at its second boundary, 15.1 Å away. The perfect crystal's cell has 240 sites, and meshes that are about as dense. A learned potential proposed the defect's forms and the hops between them, some of several atoms at once, within about 4.5 Å of the boundary. An optimiser of ours then relaxed on r²SCAN's forces the forms that might be lowest, and the forms and saddles of the lowest routes, aiming at 0.03 eV/Å, on 2 k-points and with a Gaussian smearing of 0.01 eV. Those runs had no spin. For some lesser hop it found only a path that stays under the route's top, and no saddle. Hops in which atoms pass from site to site in a ring round the cell were left out. Each relaxed hop was traced from end to end, in steps that move no atom by more than about 0.7 Å, so a short one may have no points but its ends and its top. No frequencies were calculated. Each energy is a single point on 2 k-points, with a search for lower electronic states, extrapolated from a smearing of 0.01 eV. In the hybrids that search is the program's lighter one. The other methods are such single points on r²SCAN's deciding structures, on 2 k-points, scaled to their own volume of HfO2: HSE06 (510 eV, lengths × 1), DD-PBE0 (510 eV, lengths × 1.001) and PBEsol (510 eV, lengths × 0.9974). Lengths, charges and moments are r²SCAN's. DD-PBE0 is a dielectric-dependent hybrid, whose share of exact exchange, 0.22, is one over r²SCAN's electronic permittivity of the host. The cell's charge is fixed, on a uniform background, with no correction for its images. Levels are means over the k-points, counted from the perfect crystal's valence edge. One with little share near the defect is the host's. The cell's charge bends the bands, and so shifts them by tenths of an eV or more. A route is a chain of hops that carries Y on without end, at least partly along the named direction, and its migration barrier is its highest point over that defect's lowest form. A guest and its vacancy or extra atom travel together, within about half the cell's width, so routes on which they part are left out. Of the host's atoms only Hf was sent from site to site, so forms and routes with antisites weren't sought, though any that turned up count. They could raise or lower the barrier. Each migration barrier counts from the lowest state in its own cell, so where the boundary binds the mover it can have a higher one than the crystal and still carry more.", "known_errors": "In random cases with a gap, a second search, twice as hard and on another potential, changed the easiest direction's value by 0.14 eV on average (10% of the mean value), and by over 0.1 eV in 2 of 12, and the other direction's by 0.05 eV on average (3% of the mean value), and by over 0.1 eV in 1 of 10. In tests, mostly of metals' grain boundaries, a new search in a cell of about twice the area changed the easiest direction's value by 0.15 eV on average (8% of the mean value), and by over 0.1 eV in 7 of 12, and the other direction's by 0.13 eV on average (6% of the mean value), and by over 0.1 eV in 3 of 11. One ordered boundary or interface at 0 K isn't a real one, which is more disordered and has many routes.", "lab_check": "This sort missed its lab check, of migration barriers in oxides. The mean error of r²SCAN was 2.69 eV for 6 measured activation energies, none in HfO₂ (75% of their size, with all of ours too low). Differences between movers in one oxide were off by 2.33 eV, or 166% of their measured size. A measured one can include the cost of forming the defect, which a migration barrier doesn't.", "clean_boundary": {"method": "r²SCAN", "crystal": "monoclinic", "disorientation_deg": 180.0, "energy_J_m2": 0.073, "excess_volume_A": 0.02, "work_of_separation_J_m2": 3.77, "roomiest_hole_radius_A": 2.03, "roomiest_hole_radius_in_the_bulk_A": 2.03, "repeat_in_coincidence_cells": 1, "found_by": "A search of 1,603 trials on interatomic potentials, ranked by the learned PET-MAD, varied the grains' slide, the boundary's number of atoms and its repeat, at the crystal's composition. r²SCAN relaxed the lowest candidates, and this is the lowest of those that ended soundly, or the simplest that ties with it."}, "gap_of_the_perfect_crystal_eV": {"r²SCAN": 4.59, "HSE06": 5.68, "DD-PBE0": 6.15, "PBEsol": 4.0}, "in_the_perfect_crystal": [{"defect": "Y in place of Hf, with one Hf vacancy", "searched": {"PET-MAD": {"starts": 73, "forms": 69, "paths": 103}, "r²SCAN": {"forms": 42, "paths": 15, "further_tops_looked_at": 4}}, "forms": [{"form": "A", "Y": {"neighbours_A": {"O": [2.15, 2.18, 2.24, 2.27, 2.32, 2.33, 2.35]}, "next_atom_beyond_those_A": 3.3, "Voronoi_volume_A3": 10.9, "from_the_nearest_Hf_site_A": 0.05, "Bader_charge_e": 2.23}, "emptiest_Hf_site_before_it_was_emptied": {"neighbours_A": {"O": [2.04, 2.05, 2.14, 2.14, 2.16, 2.24, 2.25]}, "next_atom_beyond_those_A": 3.31, "Voronoi_volume_A3": 9.2}, "nearest_atom_to_that_site_now_A": 2.15, "Y_to_that_A": 6.8, "levels": {"r²SCAN": {"highest_filled": {"eV": 0.31, "share_near_the_defect": 0.71}, "lowest_empty": {"eV": 4.63, "share_near_the_defect": 0.02}}, "HSE06": {"highest_filled": {"eV": 0.32, "share_near_the_defect": 0.71}, "lowest_empty": {"eV": 5.74, "share_near_the_defect": 0.02}}}, "over_the_lowest_form_eV": {"r²SCAN": 0.0}}, {"form": "B", "Y": {"neighbours_A": {"O": [2.16, 2.17, 2.23, 2.28, 2.31, 2.32, 2.36]}, "next_atom_beyond_those_A": 3.34, "Voronoi_volume_A3": 10.8, "from_the_nearest_Hf_site_A": 0.04, "Bader_charge_e": 2.23}, "emptiest_Hf_site_before_it_was_emptied": {"neighbours_A": {"O": [2.04, 2.05, 2.14, 2.14, 2.16, 2.24, 2.25]}, "next_atom_beyond_those_A": 3.31, "Voronoi_volume_A3": 9.2}, "nearest_atom_to_that_site_now_A": 2.14, "Y_to_that_A": 6.48, "levels": {"r²SCAN": {"highest_filled": {"eV": 0.34, "share_near_the_defect": 0.71}, "lowest_empty": {"eV": 4.63, "share_near_the_defect": 0.02}}, "HSE06": {"highest_filled": {"eV": 0.36, "share_near_the_defect": 0.71}, "lowest_empty": {"eV": 5.73, "share_near_the_defect": 0.02}}}, "over_the_lowest_form_eV": {"r²SCAN": 0.02}}, {"form": "C", "Y": {"neighbours_A": {"O": [2.17, 2.18, 2.25, 2.26, 2.29, 2.32, 2.36]}, "next_atom_beyond_those_A": 3.34, "Voronoi_volume_A3": 10.8, "from_the_nearest_Hf_site_A": 0.04, "Bader_charge_e": 2.23}, "emptiest_Hf_site_before_it_was_emptied": {"neighbours_A": {"O": [2.04, 2.05, 2.14, 2.14, 2.16, 2.24, 2.25]}, "next_atom_beyond_those_A": 3.31, "Voronoi_volume_A3": 9.2}, "nearest_atom_to_that_site_now_A": 2.15, "Y_to_that_A": 5.81, "levels": {"r²SCAN": {"highest_filled": {"eV": 0.37, "share_near_the_defect": 0.71}, "lowest_empty": {"eV": 4.63, "share_near_the_defect": 0.02}}}, "over_the_lowest_form_eV": {"r²SCAN": 0.07}}, {"form": "D", "Y": {"neighbours_A": {"O": [2.09, 2.2, 2.26, 2.27, 2.33, 2.38, 2.38]}, "next_atom_beyond_those_A": 3.33, "Voronoi_volume_A3": 11.1, "from_the_nearest_Hf_site_A": 0.07, "Bader_charge_e": 2.22}, "emptiest_Hf_site_before_it_was_emptied": {"neighbours_A": {"O": [2.04, 2.05, 2.14, 2.14, 2.16, 2.24, 2.25]}, "next_atom_beyond_those_A": 3.31, "Voronoi_volume_A3": 9.2}, "nearest_atom_to_that_site_now_A": 2.14, "Y_to_that_A": 3.36, "levels": {"r²SCAN": {"highest_filled": {"eV": 0.54, "share_near_the_defect": 0.83}, "lowest_empty": {"eV": 4.63, "share_near_the_defect": 0.01}}}, "over_the_lowest_form_eV": {"r²SCAN": 0.41}}, {"form": "E", "Y": {"neighbours_A": {"O": [2.17, 2.18, 2.21, 2.25, 2.34, 2.34, 2.42]}, "next_atom_beyond_those_A": 3.2, "Voronoi_volume_A3": 10.9, "from_the_nearest_Hf_site_A": 0.14, "Bader_charge_e": 2.23}, "emptiest_Hf_site_before_it_was_emptied": {"neighbours_A": {"O": [2.04, 2.05, 2.14, 2.14, 2.16, 2.24, 2.25]}, "next_atom_beyond_those_A": 3.31, "Voronoi_volume_A3": 9.2}, "nearest_atom_to_that_site_now_A": 2.13, "Y_to_that_A": 3.29, "levels": {"r²SCAN": {"highest_filled": {"eV": 0.5, "share_near_the_defect": 0.74}, "lowest_empty": {"eV": 4.63, "share_near_the_defect": 0.01}}}, "over_the_lowest_form_eV": {"r²SCAN": 0.41}}, {"form": "F", "Y": {"neighbours_A": {"O": [2.08, 2.17, 2.27, 2.29, 2.32, 2.37, 2.4]}, "next_atom_beyond_those_A": 3.33, "Voronoi_volume_A3": 10.9, "from_the_nearest_Hf_site_A": 0.05, "Bader_charge_e": 2.2}, "emptiest_Hf_site_before_it_was_emptied": {"neighbours_A": {"O": [2.04, 2.05, 2.14, 2.14, 2.16, 2.24, 2.25]}, "next_atom_beyond_those_A": 3.31, "Voronoi_volume_A3": 9.2}, "nearest_atom_to_that_site_now_A": 2.08, "Y_to_that_A": 3.87, "levels": {"r²SCAN": {"highest_filled": {"eV": 0.79, "share_near_the_defect": 0.9}, "lowest_empty": {"eV": 4.63, "share_near_the_defect": 0.01}}}, "over_the_lowest_form_eV": {"r²SCAN": 0.47}}], "main_hops": [{"hop": 1, "between_forms": ["D", "E"], "atoms_that_move_A": [["Y", 3.23]], "Y_at_the_top": {"neighbours_A": {"O": [2.07, 2.11, 2.14]}, "next_atom_beyond_those_A": 2.62, "Voronoi_volume_A3": 13.8, "Bader_charge_e": 2.2}, "levels": {"r²SCAN": {"highest_filled": {"eV": 0.34, "share_near_the_defect": 0.7}, "lowest_empty": {"eV": 4.62, "share_near_the_defect": 0.01}}}, "top_over_its_two_ends_eV": {"r²SCAN": [1.91, 1.9]}, "top_over_the_lowest_form_eV": {"r²SCAN": 2.31}}, {"hop": 2, "between_forms": ["D", "F"], "atoms_that_move_A": [["Hf", 2.88]], "Hf_at_the_top": {"neighbours_A": {"O": [1.93, 1.94, 1.94, 2.28]}, "next_atom_beyond_those_A": 2.82, "Voronoi_volume_A3": 12.3, "Bader_charge_e": 2.65}, "levels": {"r²SCAN": {"highest_filled": {"eV": 0.28, "share_near_the_defect": 0.74}, "lowest_empty": {"eV": 4.64, "share_near_the_defect": 0.02}}, "HSE06": {"highest_filled": {"eV": 0.28, "share_near_the_defect": 0.74}, "lowest_empty": {"eV": 5.74, "share_near_the_defect": 0.02}}}, "top_over_its_two_ends_eV": {"r²SCAN": [2.24, 2.17]}, "top_over_the_lowest_form_eV": {"r²SCAN": 2.65}}], "lowest_route_in_any_direction": {"hops_in_a_repeat": 10, "repeat_A": 5.29, "highest_hop": 2, "migration_barrier_eV": {"r²SCAN": 2.65, "HSE06": 2.71, "DD-PBE0": 2.7, "PBEsol": 2.51}}}], "at_the_boundary": [{"defect": "Y in place of Hf, with one Hf vacancy", "searched": {"PET-MAD": {"starts": 80, "forms": 95, "paths": 196}, "r²SCAN": {"forms": 50, "paths": 30, "further_tops_looked_at": 6}}, "forms": [{"form": "A", "Y": {"height_A": 3.87, "neighbours_A": {"O": [2.14, 2.16, 2.23, 2.26, 2.33, 2.35, 2.4]}, "next_atom_beyond_those_A": 3.38, "Voronoi_volume_A3": 10.9, "from_the_nearest_Hf_site_A": 0.07, "Bader_charge_e": 2.23}, "emptiest_Hf_site_before_it_was_emptied": {"height_A": 1.13, "neighbours_A": {"O": [2.05, 2.06, 2.12, 2.18, 2.19, 2.19, 2.23]}, "next_atom_beyond_those_A": 3.3, "Voronoi_volume_A3": 9.3}, "nearest_atom_to_that_site_now_A": 2.15, "Y_to_that_A": 6.63, "levels": {"r²SCAN": {"highest_filled": {"eV": 0.78, "share_near_the_defect": 0.72}, "lowest_empty": {"eV": 4.45, "share_near_the_defect": 0.0}}, "HSE06": {"highest_filled": {"eV": 0.85, "share_near_the_defect": 0.72}, "lowest_empty": {"eV": 5.54, "share_near_the_defect": 0.0}}}, "over_the_lowest_form_eV": {"r²SCAN": 0.0}}, {"form": "B", "Y": {"height_A": 3.89, "neighbours_A": {"O": [2.14, 2.15, 2.25, 2.26, 2.32, 2.35, 2.38]}, "next_atom_beyond_those_A": 3.33, "Voronoi_volume_A3": 10.9, "from_the_nearest_Hf_site_A": 0.04, "Bader_charge_e": 2.23}, "emptiest_Hf_site_before_it_was_emptied": {"height_A": 1.13, "neighbours_A": {"O": [2.05, 2.06, 2.12, 2.18, 2.19, 2.19, 2.23]}, "next_atom_beyond_those_A": 3.3, "Voronoi_volume_A3": 9.3}, "nearest_atom_to_that_site_now_A": 2.15, "Y_to_that_A": 6.54, "levels": {"r²SCAN": {"highest_filled": {"eV": 0.76, "share_near_the_defect": 0.7}, "lowest_empty": {"eV": 4.46, "share_near_the_defect": 0.0}}, "HSE06": {"highest_filled": {"eV": 0.82, "share_near_the_defect": 0.7}, "lowest_empty": {"eV": 5.54, "share_near_the_defect": 0.0}}}, "over_the_lowest_form_eV": {"r²SCAN": 0.02}}, {"form": "C", "Y": {"height_A": 3.88, "neighbours_A": {"O": [2.13, 2.16, 2.24, 2.26, 2.32, 2.36, 2.39]}, "next_atom_beyond_those_A": 3.34, "Voronoi_volume_A3": 10.9, "from_the_nearest_Hf_site_A": 0.06, "Bader_charge_e": 2.23}, "emptiest_Hf_site_before_it_was_emptied": {"height_A": 1.13, "neighbours_A": {"O": [2.05, 2.06, 2.12, 2.18, 2.19, 2.19, 2.23]}, "next_atom_beyond_those_A": 3.3, "Voronoi_volume_A3": 9.3}, "nearest_atom_to_that_site_now_A": 2.14, "Y_to_that_A": 6.07, "levels": {"r²SCAN": {"highest_filled": {"eV": 0.77, "share_near_the_defect": 0.7}, "lowest_empty": {"eV": 4.45, "share_near_the_defect": 0.0}}}, "over_the_lowest_form_eV": {"r²SCAN": 0.04}}, {"form": "D", "Y": {"height_A": 3.57, "neighbours_A": {"O": [2.12, 2.15, 2.18, 2.37, 2.39, 2.59, 2.65]}, "next_atom_beyond_those_A": 3.42, "Voronoi_volume_A3": 12.1, "from_the_nearest_Hf_site_A": 0.37, "Bader_charge_e": 2.25}, "emptiest_Hf_site_before_it_was_emptied": {"height_A": 1.13, "neighbours_A": {"O": [2.05, 2.06, 2.12, 2.18, 2.19, 2.19, 2.23]}, "next_atom_beyond_those_A": 3.3, "Voronoi_volume_A3": 9.3}, "nearest_atom_to_that_site_now_A": 2.16, "Y_to_that_A": 2.97, "host_atoms_well_off_their_sites": 1, "levels": {"r²SCAN": {"highest_filled": {"eV": 1.09, "share_near_the_defect": 0.7}, "lowest_empty": {"eV": 4.46, "share_near_the_defect": 0.0}}}, "over_the_lowest_form_eV": {"r²SCAN": 0.41}}, {"form": "E", "Y": {"height_A": 1.14, "neighbours_A": {"O": [2.1, 2.2, 2.3, 2.3, 2.31, 2.33, 2.4]}, "next_atom_beyond_those_A": 3.33, "Voronoi_volume_A3": 11.2, "from_the_nearest_Hf_site_A": 0.13, "Bader_charge_e": 2.23}, "emptiest_Hf_site_before_it_was_emptied": {"height_A": 1.13, "neighbours_A": {"O": [2.05, 2.06, 2.12, 2.18, 2.19, 2.19, 2.23]}, "next_atom_beyond_those_A": 3.3, "Voronoi_volume_A3": 9.3}, "nearest_atom_to_that_site_now_A": 2.14, "Y_to_that_A": 3.3, "levels": {"r²SCAN": {"highest_filled": {"eV": 1.01, "share_near_the_defect": 0.83}, "lowest_empty": {"eV": 4.44, "share_near_the_defect": 0.0}}}, "over_the_lowest_form_eV": {"r²SCAN": 0.44}}, {"form": "F", "Y": {"height_A": 1.15, "neighbours_A": {"O": [2.18, 2.18, 2.22, 2.25, 2.3, 2.38, 2.42]}, "next_atom_beyond_those_A": 3.2, "Voronoi_volume_A3": 11.0, "from_the_nearest_Hf_site_A": 0.11, "Bader_charge_e": 2.23}, "emptiest_Hf_site_before_it_was_emptied": {"height_A": 1.13, "neighbours_A": {"O": [2.05, 2.06, 2.12, 2.18, 2.19, 2.19, 2.23]}, "next_atom_beyond_those_A": 3.3, "Voronoi_volume_A3": 9.3}, "nearest_atom_to_that_site_now_A": 2.14, "Y_to_that_A": 3.31, "levels": {"r²SCAN": {"highest_filled": {"eV": 1.0, "share_near_the_defect": 0.73}, "lowest_empty": {"eV": 4.45, "share_near_the_defect": 0.0}}}, "over_the_lowest_form_eV": {"r²SCAN": 0.47}}, {"form": "G", "Y": {"height_A": 3.92, "neighbours_A": {"O": [2.18, 2.19, 2.22, 2.25, 2.33, 2.34, 2.4]}, "next_atom_beyond_those_A": 3.19, "Voronoi_volume_A3": 10.9, "from_the_nearest_Hf_site_A": 0.13, "Bader_charge_e": 2.23}, "emptiest_Hf_site_before_it_was_emptied": {"height_A": 3.92, "neighbours_A": {"O": [2.04, 2.05, 2.14, 2.14, 2.16, 2.24, 2.25]}, "next_atom_beyond_those_A": 3.3, "Voronoi_volume_A3": 9.2}, "nearest_atom_to_that_site_now_A": 2.13, "Y_to_that_A": 3.29, "levels": {"r²SCAN": {"highest_filled": {"eV": 0.94, "share_near_the_defect": 0.76}, "lowest_empty": {"eV": 4.31, "share_near_the_defect": 0.0}}}, "over_the_lowest_form_eV": {"r²SCAN": 0.76}}, {"form": "H", "Y": {"height_A": 3.94, "neighbours_A": {"O": [2.09, 2.21, 2.25, 2.27, 2.33, 2.35, 2.39]}, "next_atom_beyond_those_A": 3.33, "Voronoi_volume_A3": 11.0, "from_the_nearest_Hf_site_A": 0.09, "Bader_charge_e": 2.23}, "emptiest_Hf_site_before_it_was_emptied": {"height_A": 3.92, "neighbours_A": {"O": [2.04, 2.05, 2.14, 2.14, 2.16, 2.24, 2.25]}, "next_atom_beyond_those_A": 3.3, "Voronoi_volume_A3": 9.2}, "nearest_atom_to_that_site_now_A": 2.13, "Y_to_that_A": 3.33, "levels": {"r²SCAN": {"highest_filled": {"eV": 0.97, "share_near_the_defect": 0.84}, "lowest_empty": {"eV": 4.31, "share_near_the_defect": 0.0}}}, "over_the_lowest_form_eV": {"r²SCAN": 0.77}}, {"form": "I", "Y": {"height_A": 1.09, "neighbours_A": {"O": [2.2, 2.23, 2.24, 2.25, 2.26, 2.27, 2.38]}, "next_atom_beyond_those_A": 3.24, "Voronoi_volume_A3": 10.9, "from_the_nearest_Hf_site_A": 0.07, "Bader_charge_e": 2.23}, "emptiest_Hf_site_before_it_was_emptied": {"height_A": 1.13, "neighbours_A": {"O": [2.05, 2.06, 2.12, 2.18, 2.19, 2.19, 2.23]}, "next_atom_beyond_those_A": 3.3, "Voronoi_volume_A3": 9.3}, "nearest_atom_to_that_site_now_A": 2.21, "Y_to_that_A": 3.47, "host_atoms_well_off_their_sites": 1, "levels": {"r²SCAN": {"highest_filled": {"eV": 0.77, "share_near_the_defect": 0.56}, "lowest_empty": {"eV": 4.48, "share_near_the_defect": 0.0}}}, "over_the_lowest_form_eV": {"r²SCAN": 1.42}}, {"form": "J", "Y": {"height_A": 1.17, "neighbours_A": {"O": [2.14, 2.15, 2.2, 2.24, 2.37, 2.37, 2.48]}, "next_atom_beyond_those_A": 3.03, "Voronoi_volume_A3": 11.1, "from_the_nearest_Hf_site_A": 0.25, "Bader_charge_e": 2.21}, "emptiest_Hf_site_before_it_was_emptied": {"height_A": 3.92, "neighbours_A": {"O": [2.04, 2.05, 2.14, 2.14, 2.16, 2.24, 2.25]}, "next_atom_beyond_those_A": 3.3, "Voronoi_volume_A3": 9.2}, "nearest_atom_to_that_site_now_A": 2.2, "Y_to_that_A": 3.99, "host_atoms_well_off_their_sites": 1, "levels": {"r²SCAN": {"highest_filled": {"eV": 0.67, "share_near_the_defect": 0.47}, "lowest_empty": {"eV": 4.4, "share_near_the_defect": 0.0}}}, "over_the_lowest_form_eV": {"r²SCAN": 1.69}}, {"form": "K", "Y": {"height_A": 3.71, "neighbours_A": {"O": [2.15, 2.16, 2.16, 2.25, 2.4, 2.43, 2.56]}, "next_atom_beyond_those_A": 3.4, "Voronoi_volume_A3": 11.5, "from_the_nearest_Hf_site_A": 0.31, "Bader_charge_e": 2.24}, "emptiest_Hf_site_before_it_was_emptied": {"height_A": 1.13, "neighbours_A": {"O": [2.05, 2.06, 2.12, 2.18, 2.19, 2.19, 2.23]}, "next_atom_beyond_those_A": 3.3, "Voronoi_volume_A3": 9.3}, "nearest_atom_to_that_site_now_A": 2.1, "Y_to_that_A": 5.88, "host_atoms_well_off_their_sites": 2, "levels": {"r²SCAN": {"highest_filled": {"eV": 0.87, "share_near_the_defect": 0.53}, "lowest_empty": {"eV": 4.44, "share_near_the_defect": 0.0}}}, "over_the_lowest_form_eV": {"r²SCAN": 2.18}}], "main_hops": [{"hop": 1, "between_forms": ["E", "F"], "atoms_that_move_A": [["Y", 3.2]], "Y_at_the_top": {"height_A": 1.46, "neighbours_A": {"O": [2.07, 2.11, 2.14]}, "next_atom_beyond_those_A": 2.64, "Voronoi_volume_A3": 13.8, "Bader_charge_e": 2.21}, "levels": {"r²SCAN": {"highest_filled": {"eV": 0.83, "share_near_the_defect": 0.66}, "lowest_empty": {"eV": 4.45, "share_near_the_defect": 0.0}}, "HSE06": {"highest_filled": {"eV": 0.91, "share_near_the_defect": 0.66}, "lowest_empty": {"eV": 5.53, "share_near_the_defect": 0.0}}}, "top_over_its_two_ends_eV": {"r²SCAN": [1.89, 1.86]}, "top_over_the_lowest_form_eV": {"r²SCAN": 2.34}}, {"hop": 2, "between_forms": ["J", "I"], "atoms_that_move_A": [["Hf", 1.7]], "Hf_at_the_top": {"height_A": 2.53, "neighbours_A": {"O": [1.95, 1.99, 2.0, 2.05, 2.37, 2.41]}, "next_atom_beyond_those_A": 3.07, "Voronoi_volume_A3": 9.7, "Bader_charge_e": 2.66}, "levels": {"r²SCAN": {"highest_filled": {"eV": 0.71, "share_near_the_defect": 0.12}, "lowest_empty": {"eV": 4.44, "share_near_the_defect": 0.0}}, "HSE06": {"highest_filled": {"eV": 0.78, "share_near_the_defect": 0.11}, "lowest_empty": {"eV": 5.52, "share_near_the_defect": 0.0}}}, "top_over_its_two_ends_eV": {"r²SCAN": [0.67, 0.94]}, "top_over_the_lowest_form_eV": {"r²SCAN": 2.36}}, {"hop": 3, "between_forms": ["H", "G"], "atoms_that_move_A": [["Y", 3.21]], "Y_at_the_top": {"height_A": 3.59, "neighbours_A": {"O": [2.11, 2.11, 2.13]}, "next_atom_beyond_those_A": 2.62, "Voronoi_volume_A3": 13.6, "Bader_charge_e": 2.22}, "levels": {"r²SCAN": {"highest_filled": {"eV": 0.73, "share_near_the_defect": 0.65}, "lowest_empty": {"eV": 4.3, "share_near_the_defect": 0.0}}}, "top_over_its_two_ends_eV": {"r²SCAN": [1.82, 1.83]}, "top_over_the_lowest_form_eV": {"r²SCAN": 2.59}}, {"hop": 4, "between_forms": ["K", "D"], "atoms_that_move_A": [["Hf", 2.95]], "Hf_at_the_top": {"height_A": 1.76, "neighbours_A": {"O": [1.92, 1.96, 1.97, 2.12, 2.31]}, "next_atom_beyond_those_A": 2.74, "Voronoi_volume_A3": 10.8, "Bader_charge_e": 2.62}, "levels": {"r²SCAN": {"highest_filled": {"eV": 0.9, "share_near_the_defect": 0.56}, "lowest_empty": {"eV": 4.44, "share_near_the_defect": 0.0}}, "HSE06": {"highest_filled": {"eV": 0.97, "share_near_the_defect": 0.56}, "lowest_empty": {"eV": 5.52, "share_near_the_defect": 0.0}}}, "top_over_its_two_ends_eV": {"r²SCAN": [1.13, 2.9]}, "top_over_the_lowest_form_eV": {"r²SCAN": 3.31}}], "lowest_route_along_[010]": {"hops_in_a_repeat": 27, "repeat_A": {"[010]": 5.18, "[001]": 0.0}, "highest_hop": 4, "migration_barrier_eV": {"r²SCAN": 3.31, "HSE06": 3.39, "DD-PBE0": 3.37, "PBEsol": 3.15}}, "lowest_route_along_[001]": {"hops_in_a_repeat": 12, "repeat_A": {"[010]": 0.0, "[001]": 5.29}, "highest_hop": 2, "migration_barrier_eV": {"r²SCAN": 2.36, "HSE06": 2.47, "DD-PBE0": 2.46, "PBEsol": 2.26}}}], "result": {"in the perfect crystal": {"migration_barrier_eV": {"r²SCAN": 2.65, "HSE06": 2.71, "DD-PBE0": 2.7, "PBEsol": 2.51}}, "along [010]": {"migration_barrier_eV": {"r²SCAN": 3.31, "HSE06": 3.39, "DD-PBE0": 3.37, "PBEsol": 3.15}}, "along [001]": {"migration_barrier_eV": {"r²SCAN": 2.36, "HSE06": 2.47, "DD-PBE0": 2.46, "PBEsol": 2.26}}, "easiest_direction_less_the_perfect_crystal_eV": {"r²SCAN": -0.29, "HSE06": -0.24, "DD-PBE0": -0.24, "PBEsol": -0.24}, "agreement": "The methods agree on the sign. In r²SCAN, HSE06, DD-PBE0 and PBEsol the migration barrier is lower along the boundary. They span 0.05 eV, or 17% of the largest. A charged cell gives no segregation energy, so this doesn't say whether the boundary carries more or less than the crystal. A barrier can be higher only because the defect is bound.", "log10_rates": {"about": "The common logarithm of (kT/h) exp(−E/kT), per second, with that migration barrier as E. The prefactor is assumed, and entropies and correlation are left out, so it may be off by a few powers of ten. It's for a defect that is already there.", "at_400_C": {"easiest direction": {"r²SCAN": -4.5, "HSE06": -5.3, "DD-PBE0": -5.3, "PBEsol": -3.8, "spread": 1.5}, "perfect crystal": {"r²SCAN": -6.7, "HSE06": -7.1, "DD-PBE0": -7.1, "PBEsol": -5.6, "spread": 1.5}}, "at_1000_C": {"easiest direction": {"r²SCAN": 4.1, "HSE06": 3.6, "DD-PBE0": 3.7, "PBEsol": 4.5, "spread": 0.9}, "perfect crystal": {"r²SCAN": 2.9, "HSE06": 2.7, "DD-PBE0": 2.7, "PBEsol": 3.5, "spread": 0.8}}}}, "structures": {"of": "Y in place of Hf, with one Hf vacancy, at the boundary, relaxed in r²SCAN", "cell_A": [[10.3634, 5.2949, 0.0], [0.0, 10.5898, 0.0], [0.0, 0.0, 30.2967]], "boundary_at_z_A": 15.15, "symbols": "O O O O O O O O O O O O O O O O Hf Hf Hf Hf Hf Hf Hf Hf Hf Hf Hf Hf Hf Hf Hf Hf O O O O O O O O O O O O O O O O O O O O O O O O O O O O O O O O O O O O O O O O O O O O O O O O O O O O O O O O O O O O O O O O O O O O O O O O O O O O O O O O O O O O O O O O O O O O O O O O O O O O O O O O O O O O O O O O O O O O O O O O O O O O O O O O O O O O O O O O O O O O O O O O O O O O O O O O O O O O O O O O O O O O O O O O O O O O O O O O Hf Hf Hf Hf Hf Hf Hf Hf Hf Hf Hf Hf Hf Hf Hf Hf Hf Hf Hf Hf Hf Hf Hf Hf Hf Hf Hf Hf Hf Hf Hf Hf Hf Hf Hf Hf Hf Hf Hf Hf Hf Hf Hf Hf Hf Hf Hf Hf Hf Hf Hf Hf Hf Hf Hf Hf Hf Hf Hf Hf Hf Hf Hf Hf Hf Hf Hf Hf Hf Hf Hf Hf Hf Hf Hf Hf Hf Hf Y", "lowest_form_A": [[1.28, 3.95, 0.27], [1.31, 1.3, 0.27], [3.9, 1.3, 30.03], [3.87, 3.95, 30.03], [1.28, 9.24, 0.27], [1.31, 6.6, 0.27], [3.9, 6.6, 30.03], [3.87, 9.24, 30.03], [6.46, 9.24, 0.27], [6.49, 6.6, 0.27], [9.08, 6.6, 30.03], [9.05, 9.24, 30.03], [6.46, 14.54, 0.27], [6.49, 11.89, 0.27], [9.08, 11.89, 30.03], [9.05, 14.54, 30.03], [4.97, 0.0, 1.13], [2.8, 2.65, 1.13], [2.38, 0.0, 29.16], [0.21, 2.65, 29.16], [4.97, 5.3, 1.13], [2.8, 7.95, 1.13], [2.38, 5.3, 29.16], [0.21, 7.95, 29.16], [10.15, 5.3, 1.13], [7.99, 7.95, 1.13], [7.56, 5.3, 29.16], [5.4, 7.95, 29.16], [10.15, 10.6, 1.13], [7.99, 13.24, 1.13], [7.56, 10.6, 29.16], [5.4, 13.24, 29.16], [4.31, 1.72, 2.18], [3.46, 4.37, 2.18], [1.72, 2.61, 2.86], [0.87, 5.26, 2.86], [3.85, 0.35, 4.77], [3.92, 3.0, 4.76], [1.34, 0.5, 5.28], [1.25, 3.14, 5.29], [4.34, 0.9, 7.2], [3.43, 3.55, 7.18], [0.88, 4.43, 7.89], [1.72, 1.76, 7.89], [3.86, 4.82, 9.81], [3.96, 2.23, 9.74], [1.36, 4.96, 10.32], [1.18, 2.34, 10.26], [3.47, 2.8, 12.3], [4.43, 0.02, 12.29], [0.95, 3.65, 12.9], [1.65, 1.03, 13.1], [3.89, 1.33, 14.89], [3.99, 3.89, 14.78], [1.16, 3.94, 15.36], [1.34, 1.36, 15.55], [4.45, 0.78, 17.3], [3.38, 3.19, 17.33], [1.8, 0.09, 18.1], [0.75, 2.75, 18.11], [3.95, 4.92, 19.97], [3.86, 2.27, 19.98], [1.24, 4.83, 20.64], [1.32, 2.15, 20.5], [4.3, 1.76, 22.41], [3.48, 4.41, 22.41], [0.84, 3.54, 23.12], [1.75, 0.9, 23.1], [3.94, 0.49, 25.01], [3.84, 3.14, 25.01], [1.26, 0.34, 25.53], [1.33, 2.99, 25.54], [3.46, 5.26, 27.44], [4.31, 2.61, 27.44], [0.87, 4.37, 28.12], [1.72, 1.72, 28.12], [4.31, 7.02, 2.18], [3.46, 9.67, 2.18], [1.72, 7.9, 2.86], [0.87, 10.55, 2.86], [3.85, 5.64, 4.77], [3.92, 8.29, 4.76], [1.34, 5.79, 5.29], [1.25, 8.43, 5.28], [4.33, 6.19, 7.2], [3.44, 8.83, 7.19], [0.89, 9.72, 7.86], [1.71, 7.07, 7.89], [3.9, 10.06, 9.76], [3.92, 7.45, 9.78], [1.27, 10.19, 10.26], [1.25, 7.58, 10.33], [3.41, 8.03, 12.2], [4.38, 5.39, 12.23], [0.93, 8.93, 12.94], [1.73, 6.23, 12.92], [4.07, 6.81, 14.67], [3.84, 9.33, 14.9], [1.28, 9.34, 15.46], [1.18, 6.78, 15.26], [4.47, 6.18, 17.31], [3.4, 8.82, 17.34], [1.78, 5.4, 18.23], [0.8, 8.04, 18.07], [3.94, 10.22, 19.96], [3.83, 7.58, 19.96], [1.27, 10.1, 20.51], [1.33, 7.47, 20.5], [4.31, 7.06, 22.39], [3.47, 9.71, 22.39], [0.85, 8.84, 23.11], [1.76, 6.2, 23.12], [3.94, 5.78, 25.02], [3.84, 8.43, 25.01], [1.26, 5.64, 25.54], [1.33, 8.29, 25.53], [3.46, 10.55, 27.44], [4.31, 7.9, 27.44], [0.87, 9.67, 28.12], [1.72, 7.02, 28.12], [9.49, 7.02, 2.18], [8.64, 9.67, 2.18], [6.9, 7.9, 2.86], [6.05, 10.55, 2.86], [9.03, 5.65, 4.76], [9.1, 8.29, 4.77], [6.52, 5.79, 5.29], [6.43, 8.44, 5.29], [9.49, 6.18, 7.19], [8.64, 8.83, 7.21], [6.08, 9.72, 7.9], [6.88, 7.08, 7.9], [9.05, 10.1, 9.81], [9.06, 7.43, 9.82], [6.55, 10.24, 10.34], [6.42, 7.59, 10.34], [8.65, 7.98, 12.28], [9.51, 5.34, 12.27], [6.09, 8.85, 12.97], [6.91, 6.22, 13.0], [9.12, 6.65, 14.89], [9.0, 9.31, 14.87], [6.44, 9.28, 15.44], [6.56, 6.64, 15.48], [9.54, 6.17, 17.34], [8.6, 8.84, 17.32], [7.01, 5.38, 18.1], [6.01, 8.06, 18.09], [9.12, 10.23, 19.96], [9.01, 7.58, 19.97], [6.44, 10.1, 20.5], [6.52, 7.47, 20.52], [9.49, 7.05, 22.4], [8.65, 9.7, 22.39], [6.03, 8.84, 23.1], [6.92, 6.18, 23.1], [9.12, 5.78, 25.01], [9.02, 8.43, 25.01], [6.45, 5.64, 25.53], [6.51, 8.29, 25.53], [8.65, 10.55, 27.44], [9.49, 7.9, 27.44], [6.05, 9.67, 28.12], [6.9, 7.02, 28.12], [9.49, 12.31, 2.18], [8.64, 14.96, 2.18], [6.9, 13.2, 2.86], [6.05, 15.85, 2.86], [9.04, 10.94, 4.77], [9.1, 13.58, 4.77], [6.53, 11.09, 5.29], [6.43, 13.73, 5.29], [9.5, 11.48, 7.2], [8.63, 14.12, 7.21], [6.06, 15.01, 7.9], [6.89, 12.36, 7.91], [9.02, 15.38, 9.82], [9.1, 12.74, 9.82], [6.53, 15.54, 10.33], [6.45, 12.88, 10.36], [8.66, 13.27, 12.28], [9.51, 10.64, 12.27], [6.12, 14.18, 12.94], [6.91, 11.52, 12.98], [9.02, 11.92, 14.9], [9.06, 14.57, 14.89], [6.49, 14.59, 15.45], [6.48, 11.94, 15.42], [9.53, 11.48, 17.32], [8.6, 14.12, 17.34], [7.0, 10.69, 18.1], [6.0, 13.32, 18.08], [9.13, 15.53, 19.98], [9.0, 12.9, 19.99], [6.46, 15.38, 20.51], [6.51, 12.74, 20.51], [9.5, 12.35, 22.4], [8.65, 15.0, 22.4], [6.04, 14.12, 23.1], [6.93, 11.48, 23.1], [9.12, 11.08, 25.01], [9.02, 13.72, 25.01], [6.45, 10.93, 25.53], [6.51, 13.58, 25.53], [8.64, 15.84, 27.44], [9.49, 13.2, 27.44], [6.05, 14.96, 28.12], [6.9, 12.31, 28.12], [2.38, 4.36, 3.93], [0.21, 1.71, 3.93], [2.81, 1.78, 6.2], [4.96, 4.43, 6.2], [2.39, 3.52, 8.99], [0.19, 0.87, 8.98], [4.96, 3.6, 11.28], [0.27, 5.31, 14.08], [2.4, 2.74, 14.12], [4.93, 2.68, 16.25], [0.23, 0.95, 19.07], [2.4, 3.65, 18.89], [4.96, 3.51, 21.3], [2.81, 0.88, 21.29], [0.22, 1.77, 24.09], [2.38, 4.43, 24.1], [4.97, 4.36, 26.36], [2.81, 1.71, 26.36], [2.38, 9.65, 3.93], [0.21, 7.01, 3.93], [2.81, 7.08, 6.2], [4.97, 9.73, 6.21], [2.38, 8.82, 8.99], [0.22, 6.17, 9.0], [2.83, 6.24, 11.24], [4.97, 8.89, 11.27], [0.25, 10.61, 14.07], [2.4, 7.91, 14.06], [2.82, 10.62, 16.3], [4.9, 7.85, 16.3], [0.25, 6.22, 19.05], [2.36, 8.86, 19.05], [4.97, 8.8, 21.3], [2.79, 6.14, 21.29], [0.22, 7.07, 24.1], [2.38, 9.72, 24.09], [4.97, 9.65, 26.36], [2.8, 7.0, 26.36], [7.56, 9.66, 3.93], [5.4, 7.01, 3.93], [7.98, 7.08, 6.2], [10.15, 9.72, 6.2], [7.56, 8.81, 9.01], [5.39, 6.17, 9.0], [7.98, 6.23, 11.29], [10.15, 8.9, 11.28], [5.39, 10.57, 14.06], [7.54, 7.93, 14.07], [7.97, 10.59, 16.27], [10.17, 7.98, 16.27], [5.38, 6.24, 19.0], [7.56, 8.88, 19.06], [10.18, 8.81, 21.3], [7.98, 6.16, 21.3], [5.39, 7.07, 24.09], [7.56, 9.72, 24.09], [10.15, 9.65, 26.36], [7.98, 7.0, 26.36], [7.56, 14.95, 3.93], [5.4, 12.3, 3.93], [7.99, 12.37, 6.21], [10.14, 15.01, 6.19], [7.55, 14.11, 9.01], [5.39, 11.47, 9.01], [8.0, 11.53, 11.28], [10.16, 14.18, 11.26], [5.32, 15.89, 14.1], [7.55, 13.25, 14.05], [8.01, 15.88, 16.3], [10.17, 13.22, 16.26], [5.4, 11.53, 19.05], [7.55, 14.17, 19.06], [10.15, 14.11, 21.31], [8.0, 11.46, 21.3], [5.4, 12.37, 24.1], [7.56, 15.01, 24.1], [10.15, 14.95, 26.36], [7.99, 12.3, 26.36], [2.77, 0.94, 11.28]], "top_of_the_easiest_route_A": [[1.28, 3.95, 0.27], [1.31, 1.3, 0.27], [3.9, 1.3, 30.03], [3.87, 3.95, 30.03], [1.28, 9.24, 0.27], [1.31, 6.6, 0.27], [3.9, 6.6, 30.03], [3.87, 9.24, 30.03], [6.46, 9.24, 0.27], [6.49, 6.6, 0.27], [9.08, 6.6, 30.03], [9.05, 9.24, 30.03], [6.46, 14.54, 0.27], [6.49, 11.89, 0.27], [9.08, 11.89, 30.03], [9.05, 14.54, 30.03], [4.97, 0.0, 1.13], [2.8, 2.65, 1.13], [2.38, 0.0, 29.16], [0.21, 2.65, 29.16], [4.97, 5.3, 1.13], [2.8, 7.95, 1.13], [2.38, 5.3, 29.16], [0.21, 7.95, 29.16], [10.15, 5.3, 1.13], [7.99, 7.95, 1.13], [7.56, 5.3, 29.16], [5.4, 7.95, 29.16], [10.15, 10.6, 1.13], [7.99, 13.24, 1.13], [7.56, 10.6, 29.16], [5.4, 13.24, 29.16], [4.32, 1.72, 2.17], [3.46, 4.37, 2.17], [1.72, 2.6, 2.85], [0.88, 5.24, 2.85], [3.87, 0.32, 4.75], [3.93, 2.97, 4.75], [1.36, 0.47, 5.28], [1.26, 3.12, 5.29], [4.36, 0.86, 7.16], [3.45, 3.52, 7.17], [0.93, 4.38, 7.96], [1.74, 1.74, 7.9], [4.03, 4.66, 9.65], [3.97, 2.1, 9.71], [1.45, 4.74, 10.5], [1.26, 2.18, 10.35], [3.43, 2.75, 12.0], [4.53, 0.21, 12.16], [0.82, 3.55, 12.94], [1.83, 0.52, 12.98], [3.94, 1.35, 14.9], [3.7, 4.2, 14.68], [1.06, 4.22, 15.68], [1.18, 1.33, 15.53], [4.17, 1.07, 17.37], [3.42, 3.68, 17.28], [1.69, 0.12, 18.05], [0.8, 2.76, 18.07], [3.9, 5.01, 19.96], [3.78, 2.38, 19.96], [1.24, 4.84, 20.49], [1.28, 2.2, 20.49], [4.27, 1.81, 22.38], [3.44, 4.46, 22.39], [0.83, 3.57, 23.09], [1.71, 0.92, 23.09], [3.91, 0.52, 24.99], [3.82, 3.17, 25.0], [1.24, 0.37, 25.52], [1.31, 3.01, 25.51], [3.45, 5.27, 27.42], [4.3, 2.62, 27.42], [0.87, 4.37, 28.11], [1.71, 1.73, 28.11], [4.32, 7.02, 2.17], [3.46, 9.66, 2.16], [1.72, 7.89, 2.85], [0.88, 10.54, 2.85], [3.87, 5.62, 4.76], [3.93, 8.27, 4.75], [1.36, 5.76, 5.29], [1.26, 8.4, 5.28], [4.38, 6.17, 7.18], [3.43, 8.82, 7.17], [0.92, 9.68, 7.89], [1.76, 6.99, 7.92], [3.84, 10.11, 9.82], [4.05, 7.58, 9.67], [1.34, 10.17, 10.35], [1.15, 7.6, 10.28], [3.34, 8.38, 12.23], [4.39, 5.29, 12.2], [0.64, 8.69, 13.06], [1.88, 6.19, 13.19], [3.93, 6.77, 14.84], [3.82, 9.37, 14.88], [1.24, 9.38, 15.42], [1.32, 6.85, 15.56], [4.23, 6.31, 17.32], [3.44, 8.98, 17.34], [1.74, 5.45, 18.1], [0.77, 8.09, 18.1], [3.9, 10.31, 19.96], [3.79, 7.66, 19.96], [1.23, 10.15, 20.49], [1.28, 7.5, 20.5], [4.27, 7.11, 22.38], [3.44, 9.76, 22.38], [0.82, 8.87, 23.09], [1.71, 6.22, 23.09], [3.91, 5.81, 24.99], [3.82, 8.46, 25.0], [1.24, 5.66, 25.52], [1.31, 8.31, 25.51], [3.45, 10.56, 27.42], [4.3, 7.91, 27.42], [0.87, 9.67, 28.11], [1.71, 7.02, 28.11], [9.5, 7.01, 2.17], [8.65, 9.66, 2.17], [6.91, 7.89, 2.85], [6.07, 10.53, 2.85], [9.06, 5.61, 4.77], [9.11, 8.26, 4.77], [6.55, 5.76, 5.27], [6.44, 8.4, 5.29], [9.53, 6.15, 7.2], [8.64, 8.8, 7.2], [6.06, 9.65, 7.89], [6.92, 7.02, 7.92], [9.07, 10.03, 9.74], [9.12, 7.4, 9.81], [6.55, 10.19, 10.32], [6.47, 7.54, 10.38], [8.58, 8.01, 12.25], [9.55, 5.38, 12.22], [5.98, 8.84, 13.0], [6.94, 6.18, 12.97], [9.05, 6.7, 14.86], [8.87, 9.32, 14.9], [6.37, 9.37, 15.47], [6.47, 6.72, 15.43], [9.38, 6.3, 17.38], [8.62, 8.95, 17.37], [6.85, 5.39, 18.03], [5.99, 8.05, 18.04], [9.08, 10.29, 19.97], [8.97, 7.65, 19.98], [6.42, 10.14, 20.49], [6.46, 7.48, 20.48], [9.45, 7.1, 22.39], [8.62, 9.75, 22.39], [6.01, 8.86, 23.09], [6.89, 6.21, 23.08], [9.09, 5.81, 24.99], [9.0, 8.46, 25.0], [6.42, 5.66, 25.52], [6.5, 8.31, 25.51], [8.64, 10.56, 27.42], [9.48, 7.91, 27.42], [6.05, 9.67, 28.11], [6.89, 7.02, 28.11], [9.49, 12.3, 2.17], [8.65, 14.95, 2.17], [6.9, 13.19, 2.85], [6.07, 15.83, 2.85], [9.07, 10.9, 4.8], [9.12, 13.55, 4.76], [6.55, 11.05, 5.28], [6.45, 13.69, 5.28], [9.57, 11.45, 7.25], [8.67, 14.08, 7.19], [6.13, 14.97, 7.86], [6.92, 12.31, 7.88], [9.06, 15.35, 9.79], [9.07, 12.68, 9.82], [6.59, 15.49, 10.33], [6.46, 12.83, 10.29], [8.53, 13.31, 12.22], [9.54, 10.67, 12.07], [5.99, 14.11, 12.97], [7.01, 11.46, 13.04], [8.94, 12.1, 15.04], [8.98, 14.68, 14.89], [6.36, 14.66, 15.41], [6.43, 12.02, 15.44], [9.43, 11.6, 17.39], [8.61, 14.26, 17.35], [6.84, 10.69, 18.06], [5.97, 13.34, 18.0], [9.08, 15.59, 19.96], [8.96, 12.94, 19.97], [6.41, 15.43, 20.48], [6.45, 12.79, 20.46], [9.45, 12.4, 22.38], [8.62, 15.05, 22.39], [6.01, 14.16, 23.08], [6.89, 11.51, 23.08], [9.1, 11.11, 24.99], [9.0, 13.76, 25.0], [6.42, 10.96, 25.52], [6.5, 13.6, 25.51], [8.64, 15.86, 27.42], [9.48, 13.21, 27.42], [6.05, 14.96, 28.11], [6.89, 12.32, 28.11], [2.39, 4.34, 3.94], [0.22, 1.7, 3.94], [2.82, 1.76, 6.2], [4.99, 4.4, 6.21], [2.46, 3.46, 9.04], [0.27, 0.8, 8.99], [2.8, 0.86, 11.32], [5.07, 3.55, 11.1], [2.57, 4.46, 12.61], [2.68, 5.38, 16.17], [4.82, 2.7, 16.14], [0.17, 1.0, 19.02], [2.34, 3.66, 19.0], [4.93, 3.57, 21.3], [2.76, 0.92, 21.3], [0.19, 1.81, 24.09], [2.35, 4.46, 24.1], [4.96, 4.38, 26.37], [2.79, 1.73, 26.36], [2.38, 9.64, 3.93], [0.23, 6.98, 3.94], [2.83, 7.05, 6.22], [4.96, 9.68, 6.19], [2.41, 8.7, 9.07], [0.31, 6.1, 9.11], [4.93, 8.85, 11.21], [0.23, 10.67, 14.02], [2.38, 8.05, 13.9], [2.73, 10.73, 16.16], [4.89, 8.03, 16.23], [0.18, 6.29, 19.04], [2.34, 8.96, 19.02], [4.94, 8.86, 21.29], [2.77, 6.22, 21.29], [0.19, 7.1, 24.08], [2.35, 9.75, 24.09], [4.96, 9.67, 26.36], [2.79, 7.02, 26.36], [7.58, 9.63, 3.95], [5.41, 6.98, 3.94], [8.0, 7.04, 6.22], [10.19, 9.71, 6.27], [7.56, 8.76, 8.98], [5.34, 6.15, 9.04], [8.01, 6.21, 11.23], [10.13, 8.83, 11.2], [5.35, 10.66, 14.01], [7.51, 7.99, 14.01], [7.91, 10.65, 16.29], [10.18, 8.02, 16.19], [5.33, 6.3, 19.0], [7.52, 8.93, 19.03], [10.12, 8.86, 21.3], [7.94, 6.21, 21.29], [5.37, 7.1, 24.09], [7.54, 9.75, 24.09], [10.14, 9.67, 26.37], [7.97, 7.02, 26.36], [7.57, 14.92, 3.94], [5.41, 12.28, 3.94], [8.04, 12.31, 6.21], [10.19, 14.99, 6.21], [7.6, 14.07, 8.95], [5.39, 11.41, 8.97], [7.97, 11.5, 11.22], [10.15, 14.12, 11.24], [5.38, 15.94, 13.99], [7.52, 13.29, 14.01], [7.96, 15.97, 16.24], [10.14, 13.34, 16.26], [5.32, 11.62, 19.0], [7.48, 14.22, 19.01], [10.11, 14.15, 21.29], [7.94, 11.5, 21.29], [5.37, 12.4, 24.09], [7.53, 15.04, 24.09], [10.14, 14.96, 26.37], [7.97, 12.32, 26.36], [0.02, 5.44, 14.08]]}, "run_times": ["search for forms and paths on the learned potential PET-MAD, 3 runs (239 to 287 atoms): 70 to 13,262 s each on 16 vCPUs (AMD EPYC 9755).", "r²SCAN relaxations of forms, paths and saddles in the DFT code, 84 runs (239 to 287 atoms): 10 to 222 s each on one H100.", "search for forms and paths on the learned potential PET-MAD, 20 runs (239 to 287 atoms): 2 to 10,088 s each on 8 vCPUs (AMD EPYC 9755).", "r²SCAN single point, with a search for lower electronic states, in the DFT code, 24 runs (239 to 287 atoms): 25 to 51 s each on one H100.", "HSE06 stresses of the perfect crystal, for its lattice, in the DFT code (12 atoms): 42 s on 16 vCPUs (AMD EPYC).", "HSE06 single point, with a search for lower electronic states, in the DFT code, 9 runs (239 to 288 atoms): 80 to 131 s each on one H100.", "r²SCAN electronic permittivity of the perfect crystal (12 atoms): 29 s on 16 vCPUs (AMD EPYC).", "DD-PBE0 stresses of the perfect crystal, for its lattice, in the DFT code (12 atoms): 34 s on 16 vCPUs (AMD EPYC).", "DD-PBE0 single point, with a search for lower electronic states, in the DFT code, 9 runs (239 to 288 atoms): 95 to 148 s each on one H100.", "PBEsol stresses of the perfect crystal, for its lattice, in the DFT code (12 atoms): 10 s on 16 vCPUs (AMD EPYC).", "PBEsol single point, with a search for lower electronic states, in the DFT code, 6 runs (239 to 287 atoms): 16 to 28 s each on one H100.", "r²SCAN single point, with a search for lower electronic states, in the DFT code (288 atoms): 37 s on one H200.", "PBEsol single point, with a search for lower electronic states, in the DFT code, 2 runs (240 to 288 atoms): 21 to 22 s each on one H200.", "r²SCAN band edges of the perfect crystal (12 atoms): 5 s on 16 vCPUs (AMD EPYC).", "HSE06 band edges of the perfect crystal (12 atoms): 14 s on 16 vCPUs (AMD EPYC).", "DD-PBE0 band edges of the perfect crystal (12 atoms): 16 s on 16 vCPUs (AMD EPYC).", "PBEsol band edges of the perfect crystal (12 atoms): 4 s on 16 vCPUs (AMD EPYC).", "r²SCAN relaxations of forms, paths and saddles in the DFT code, 53 runs (239 atoms): 178 to 10,759 s each on 16 vCPUs (AMD EPYC 9755, Intel Xeon Platinum 8259CL).", "PBEsol single point, with a search for lower electronic states, in the DFT code, 2 runs (239 atoms): 825 to 908 s each on 16 vCPUs (AMD EPYC 9755).", "HSE06 single point, with a search for lower electronic states, in the DFT code (240 atoms): 86 s on one H200.", "DD-PBE0 single point, with a search for lower electronic states, in the DFT code (240 atoms): 99 s on one H200."]}